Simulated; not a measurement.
{"series": "On bare wurtzite ZnO(10-10), one Zn atom takes one acnac after another", "what_changes": "their number", "about": "These values are gathered from the members' own records, and the series may have further members that aren't given here. A pair of members is compared in the methods that have both. The methods disagree on it if two put it in opposite orders, each by more than any stated margin, and it's otherwise too close to tell if one is within that margin. Signs are counted likewise. A percentage is null where the mean size is within the margin. Agreement between methods doesn't show that they're right.", "quantities": [{"quantity": "the energy to take up the last ligand from its acid, in eV", "methods_and_checks": ["A model of a step in thermal atomic layer etching. Materials and reagents are varied systematically, so this pair needn't be a known or workable etch. Each value is the energy of its equation's right side less the left, so a large positive one is a very unfavourable step. What isn't in square brackets is a gas. Each gas is the one written molecule, though some would condense or form dimers, as those of Al and Ga do strongly. Plane-wave PAW DFT, with no zero-point terms. Learned potentials proposed the structures, r²SCAN+rVV10 converged them, and any other method is a single point on those. RPBE has no dispersion term, so can put a state that dispersion binds, as it does a large adsorbed molecule, far too high. This sort missed our check against whether acetylacetone etches oxide powders continuously, a little or not at all, which tests only an order. Over 9 cases, the energy of an atom's whole removal from one flat face in r²SCAN+rVV10 put 7 of 20 like pairs (35%) in the measured order, where the mark was 75% and chance gives 50%. So these energies alone don't tell which oxides an acid etches. No other acid was tested. Split afterwards, 4 of 6 pairs of one valence were right, but only 3 of the other 14. The likely reason is that these energies lack the entropy of the gas that is used up, and so favour a metal that takes more ligands. With two or more ligands on the atom, one search alone can miss a far lower form. "], "members": [{"member": "1", "note": "[surface] + Hacnac → [Zn with 1 acnac, 1 H]. acnac is 4-iminopent-2-en-2-olate.", "r²SCAN+rVV10": -2.2, "HSE06-D3(BJ)": -2.12, "rev-vdW-DF2": -1.87, "RPBE": -0.91, "ωB97M-V": -2.23}, {"member": "2", "note": "[Zn with 1 acnac, 1 H] + Hacnac → [Zn with 2 acnac, 2 H]. With 2 acnac, the Zn atom has moved 4.4 Å from its site, and is already partly removed. acnac is 4-iminopent-2-en-2-olate. By a learned potential, the surface with 2 acnac on its Zn atom and 2 H on its O atoms is metastable by about 0.4 eV. Its own record lists a doubt.", "r²SCAN+rVV10": -2.0, "HSE06-D3(BJ)": -1.95, "rev-vdW-DF2": -1.63, "RPBE": 0.06, "ωB97M-V": -2.17}], "agreement": {"margin": 0.03, "all methods but RPBE": {"on_each_member's_sign": {"agree": 2, "disagree": 0}, "on_each_pair's_order": {"agree": 1, "disagree": 0}}, "all methods": {"on_each_member's_sign": {"agree": 1, "disagree": 1}, "on_each_pair's_order": {"agree": 1, "disagree": 0}}, "HSE06-D3(BJ) against r²SCAN+rVV10": {"on_each_member's_sign": {"agree": 2, "disagree": 0}, "on_each_pair's_order": {"agree": 1, "disagree": 0}, "mean_difference": 0.065, "mean_absolute_difference_as_percent_of_the_mean_size": 3.1, "mean_absolute_difference_in_changes_between_members_as_percent_of_their_mean_size": 15.0}, "rev-vdW-DF2 against r²SCAN+rVV10": {"on_each_member's_sign": {"agree": 2, "disagree": 0}, "on_each_pair's_order": {"agree": 1, "disagree": 0}, "mean_difference": 0.35, "mean_absolute_difference_as_percent_of_the_mean_size": 16.7, "mean_absolute_difference_in_changes_between_members_as_percent_of_their_mean_size": 20.0}, "ωB97M-V against r²SCAN+rVV10": {"on_each_member's_sign": {"agree": 2, "disagree": 0}, "on_each_pair's_order": {"agree": 1, "disagree": 0}, "mean_difference": -0.1, "mean_absolute_difference_as_percent_of_the_mean_size": 4.8, "mean_absolute_difference_in_changes_between_members_as_percent_of_their_mean_size": 70.0}, "RPBE against r²SCAN+rVV10": {"on_each_member's_sign": {"agree": 1, "disagree": 1}, "on_each_pair's_order": {"agree": 1, "disagree": 0}, "mean_difference": 1.68, "mean_absolute_difference_as_percent_of_the_mean_size": 79.8, "mean_absolute_difference_in_changes_between_members_as_percent_of_their_mean_size": 385.0}}}]}